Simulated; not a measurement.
{"formula": "CuMn7(PO4)12", "space_group": "P1", "property": "relaxed structure and formation energy", "method": {"name": "r²SCAN+U (U = 1.7 eV on Mn)", "program": "dft", "known_error": "On oxides and halides with a U in our tests, it missed measured formation enthalpies by 0.03 eV per atom and volumes by 1% on average. Its competing phases and elements may have used any of our builds. Put on one zero, their energies agreed within 0.13 meV per atom in nine of ten, but about one magnetic run in fifty ended in another state."}, "notes": ["A learned potential took the relaxation's first steps, and DFT finished it. No distortion of lower symmetry was looked for, except any that an order of spins or orbitals brings, so the crystal may be unstable against one.", "The hull is built from a list of measured and predicted phases of these elements, in the same method. Most of those were relaxed by a learned potential and then loosely by DFT, which in a few left the potential's cell as it was.", "The energies of the metals with a U, and of O₂, F₂ and Cl₂, each have a shift that is fitted to measured formation enthalpies.", "The states at the Fermi level are averaged over about 0.1 eV.", "A label such as Mn1 counts that element's sites, in the structure's order.", "The formation energy is relative to fcc Cu, Mn's fitted energy, black P (measured enthalpies usually start from red P or else from white P, which lies higher) and O₂'s fitted energy.", "r²SCAN binds monovalent Cu in oxides too weakly against divalent Cu and the metal, by about 0.1 eV for each Cu atom in our test against measurement. So it makes Cu₂O unstable against CuO and Cu, though the real one is stable.", "r²SCAN+U can choose the wrong magnetic order, or give one to a crystal that really has none."], "caution": "Some of these results are doubtful; see the notes after them.", "structure": {"cell": {"a": 8.103, "b": 8.356, "c": 11.421, "alpha": 90.12, "beta": 90.91, "gamma": 90.06}, "sites": [["Cu", "1a", 0.0002, -0.0014, 0.0026], ["Mn", "1a", 0.002, 0.4407, 0.7716], ["Mn", "1a", 0.0002, 0.9406, 0.5063], ["Mn", "1a", 0.0045, 0.4961, 0.2728], ["Mn", "1a", 0.499, 0.4385, 0.5048], ["Mn", "1a", 0.503, 0.9971, 0.2714], ["Mn", "1a", 0.502, 0.4969, 0.0079], ["Mn", "1a", 0.5059, 0.9385, 0.7758], ["P", "1a", 0.1415, 0.0826, 0.7457], ["P", "1a", 0.1445, 0.3503, 0.0365], ["P", "1a", 0.2168, 0.2172, 0.3985], ["P", "1a", 0.2881, 0.7186, 0.3799], ["P", "1a", 0.3596, 0.5833, 0.7415], ["P", "1a", 0.3616, 0.8534, 0.0322], ["P", "1a", 0.6411, 0.3527, 0.2454], ["P", "1a", 0.6443, 0.0841, 0.5378], ["P", "1a", 0.7201, 0.2198, 0.8974], ["P", "1a", 0.7886, 0.7195, 0.8809], ["P", "1a", 0.8593, 0.8528, 0.2379], ["P", "1a", 0.8626, 0.5827, 0.5323], ["O", "1a", 0.0214, 0.441, 0.1126], ["O", "1a", 0.0195, 0.0209, 0.8383], ["O", "1a", 0.0642, 0.141, 0.4515], ["O", "1a", 0.0851, 0.2488, 0.7066], ["O", "1a", 0.1137, 0.3944, 0.9096], ["O", "1a", 0.1251, 0.9658, 0.6425], ["O", "1a", 0.1468, 0.166, 0.0492], ["O", "1a", 0.1615, 0.3383, 0.3051], ["O", "1a", 0.1799, 0.8429, 0.9919], ["O", "1a", 0.183, 0.5404, 0.7035], ["O", "1a", 0.1874, 0.6412, 0.2783], ["O", "1a", 0.1842, 0.8417, 0.4439], ["O", "1a", 0.317, 0.0937, 0.3329], ["O", "1a", 0.3171, 0.2958, 0.4995], ["O", "1a", 0.3207, 0.3955, 0.0764], ["O", "1a", 0.3221, 0.0852, 0.7863], ["O", "1a", 0.3437, 0.5985, 0.4732], ["O", "1a", 0.3711, 0.7662, 0.7306], ["O", "1a", 0.3774, 0.9672, 0.1358], ["O", "1a", 0.3913, 0.534, 0.8679], ["O", "1a", 0.4147, 0.6851, 0.0714], ["O", "1a", 0.4406, 0.7966, 0.3282], ["O", "1a", 0.479, 0.9084, 0.936], ["O", "1a", 0.4823, 0.493, 0.6646], ["O", "1a", 0.5277, 0.4048, 0.345], ["O", "1a", 0.5243, 0.9879, 0.6132], ["O", "1a", 0.5687, 0.2944, 0.9549], ["O", "1a", 0.5856, 0.1867, 0.2044], ["O", "1a", 0.6172, 0.0428, 0.4094], ["O", "1a", 0.6234, 0.4715, 0.1448], ["O", "1a", 0.6302, 0.2662, 0.5554], ["O", "1a", 0.6614, 0.0985, 0.8056], ["O", "1a", 0.6804, 0.584, 0.492], ["O", "1a", 0.6819, 0.8938, 0.2017], ["O", "1a", 0.6874, 0.7946, 0.7794], ["O", "1a", 0.6872, 0.5958, 0.9471], ["O", "1a", 0.8141, 0.3456, 0.8299], ["O", "1a", 0.8195, 0.1483, 1.0019], ["O", "1a", 0.8233, 0.3502, 0.285], ["O", "1a", 0.8224, 0.0427, 0.5753], ["O", "1a", 0.8386, 0.8363, 0.9796], ["O", "1a", 0.8739, 0.6701, 0.2245], ["O", "1a", 0.8806, 0.4679, 0.6346], ["O", "1a", 0.8893, 0.8974, 0.3661], ["O", "1a", 0.9145, 0.7513, 0.5709], ["O", "1a", 0.9406, 0.6422, 0.8284], ["O", "1a", 0.9764, 0.5303, 0.4333], ["O", "1a", 0.9848, 0.9515, 0.1684]], "relaxed_in": "r²SCAN+U (U = 1.7 eV on Mn)", "before_relaxation": {"source": "a calculated one from the Alexandria database", "space_group": "P1", "cell": {"a": 8.257, "b": 8.496, "c": 11.681, "alpha": 90.09, "beta": 90.67, "gamma": 90.06}, "sites": [["Cu", "1a", 0, 0, 0], ["Mn", "1a", 0.0017, 0.4415, 0.7727], ["Mn", "1a", 0.0018, 0.9394, 0.5043], ["Mn", "1a", 0.0054, 0.4976, 0.2748], ["Mn", "1a", 0.4986, 0.4379, 0.503], ["Mn", "1a", 0.5022, 0.9971, 0.273], ["Mn", "1a", 0.5029, 0.4969, 0.0064], ["Mn", "1a", 0.5056, 0.9376, 0.7768], ["P", "1a", 0.1408, 0.0822, 0.746], ["P", "1a", 0.1439, 0.3508, 0.0356], ["P", "1a", 0.2176, 0.2171, 0.397], ["P", "1a", 0.2873, 0.719, 0.3818], ["P", "1a", 0.3612, 0.5825, 0.7421], ["P", "1a", 0.3617, 0.8534, 0.0331], ["P", "1a", 0.6398, 0.3535, 0.2458], ["P", "1a", 0.6437, 0.0827, 0.5371], ["P", "1a", 0.7205, 0.22, 0.8952], ["P", "1a", 0.7882, 0.7194, 0.8828], ["P", "1a", 0.8611, 0.8536, 0.2383], ["P", "1a", 0.8634, 0.583, 0.5323], ["O", "1a", 0.0226, 0.4365, 0.1138], ["O", "1a", 0.0239, 0.0116, 0.8366], ["O", "1a", 0.0662, 0.1416, 0.4505], ["O", "1a", 0.0872, 0.2488, 0.7107], ["O", "1a", 0.1099, 0.4027, 0.9126], ["O", "1a", 0.1219, 0.9685, 0.6434], ["O", "1a", 0.1476, 0.1676, 0.0437], ["O", "1a", 0.1614, 0.3366, 0.3055], ["O", "1a", 0.1804, 0.8421, 0.9977], ["O", "1a", 0.1852, 0.5418, 0.706], ["O", "1a", 0.1883, 0.6442, 0.2815], ["O", "1a", 0.1921, 0.8437, 0.4488], ["O", "1a", 0.3125, 0.0923, 0.3302], ["O", "1a", 0.3165, 0.2916, 0.4974], ["O", "1a", 0.3187, 0.3944, 0.0736], ["O", "1a", 0.3206, 0.0853, 0.783], ["O", "1a", 0.343, 0.5995, 0.4735], ["O", "1a", 0.3726, 0.7635, 0.728], ["O", "1a", 0.3807, 0.9661, 0.1353], ["O", "1a", 0.3948, 0.5329, 0.866], ["O", "1a", 0.4139, 0.6859, 0.0706], ["O", "1a", 0.439, 0.7947, 0.3289], ["O", "1a", 0.4742, 0.9114, 0.9369], ["O", "1a", 0.4799, 0.4912, 0.6646], ["O", "1a", 0.5263, 0.4068, 0.343], ["O", "1a", 0.5269, 0.9873, 0.6132], ["O", "1a", 0.5713, 0.2929, 0.9541], ["O", "1a", 0.5889, 0.1868, 0.2064], ["O", "1a", 0.6141, 0.0401, 0.4114], ["O", "1a", 0.6208, 0.4691, 0.1451], ["O", "1a", 0.6294, 0.2631, 0.5554], ["O", "1a", 0.6614, 0.1007, 0.8048], ["O", "1a", 0.6832, 0.5833, 0.4945], ["O", "1a", 0.684, 0.892, 0.2045], ["O", "1a", 0.6881, 0.7933, 0.7832], ["O", "1a", 0.6938, 0.5941, 0.9503], ["O", "1a", 0.811, 0.3465, 0.8279], ["O", "1a", 0.8194, 0.1487, 0.9973], ["O", "1a", 0.8197, 0.3528, 0.2844], ["O", "1a", 0.8207, 0.0434, 0.5721], ["O", "1a", 0.8398, 0.8345, 0.9797], ["O", "1a", 0.8768, 0.6735, 0.2204], ["O", "1a", 0.8841, 0.4691, 0.6336], ["O", "1a", 0.8934, 0.8977, 0.3639], ["O", "1a", 0.9137, 0.7507, 0.57], ["O", "1a", 0.9383, 0.6445, 0.8277], ["O", "1a", 0.9767, 0.5298, 0.4348], ["O", "1a", 0.9809, 0.9547, 0.1674]]}}, "values": {"formation_energy_eV_per_atom": -1.988, "energy_above_hull_meV_per_atom": 108, "band_gap_eV": 0.0, "states_at_fermi_level_per_eV_per_atom": 0.32, "unenhanced_sommerfeld_coefficient_mJ_per_K2_per_mol_of_atoms": 0.77, "density_g_per_cm3": 3.41, "volume_Å3_per_atom": 11.37, "magnetic_order": "ferrimagnetic", "kind_of_order_is_decided_in_this_method": false, "net_moment_μB_per_formula_unit": 0.0, "dimensions_of_bonding": 3, "is_polar": true, "nearest_neighbours_Å": {"P–O": 1.51, "Mn–O": 1.85, "Cu–O": 1.89}, "neighbours": {"Cu": "6 O at 1.89 to 1.96 Å [CuO₆ octahedron, angles 86 to 98°]", "Mn1, Mn2, Mn4, Mn5 and Mn6": "6 O at 1.85 to 1.91 Å [MnO₆ octahedron, angles 85 to 97°]", "Mn3 and Mn7": "6 O at 1.86 to 1.93 Å [MnO₆ octahedron, angles 85 to 97°]", "P1, P2, P3, P4, P5, P6, P7, P8, P9, P10, P11 and P12": "4 O at 1.51 to 1.55 Å", "O1, O3, O4, O5, O6, O8, O10, O11, O12, O13, O14, O15, O16, O17, O18, O19, O20, O21, O22, O23, O24, O25, O26, O27, O28, O29, O30, O31, O32, O33, O34, O35, O36, O37, O39, O40, O42, O43, O44, O45, O46 and O47": "1 P at 1.51 to 1.55 Å and 1 Mn at 1.85 to 1.93 Å (P–O–Mn 133 to 160°)", "O2, O7, O9, O38, O41 and O48": "1 P at 1.54 to 1.55 Å and 1 Cu at 1.89 to 1.96 Å (P–O–Cu 130 to 141°)"}, "lowest_mixture_of_other_formulas": [{"formula": "MnP2O7", "space_group": "P-1", "share_of_atoms": 0.588, "formation_energy_eV_per_atom": -2.249, "structure_is_from": "the Materials Project"}, {"formula": "MnPO4", "space_group": "P2_1/c", "share_of_atoms": 0.265, "formation_energy_eV_per_atom": -2.34, "structure_is_by_analogy": true}, {"formula": "Cu2P2O7", "space_group": "C2/c", "share_of_atoms": 0.081, "formation_energy_eV_per_atom": -1.905, "structure_is_from": "the Materials Project"}, {"formula": "O2", "share_of_atoms": 0.066}], "energy_above_that_mixture_meV_per_atom": 108}, "notes_on_the_results": {"notes": ["Through its 6 O, Cu shares corners with 6 P. Through its 6 O, each Mn shares corners with 6 P. Through its 4 O, each P shares corners with 0 to 1 Cu and 3 to 4 Mn.", "No other structure of this formula was found to lie lower.", "The magnetic order is undecided, since the lowest states are too close to rank with confidence.", "Occupations of the d shells' natural orbitals, out of 1 for each spin, with U = 1.7 eV on Mn: Mn1, majority 0.99 × 2, 0.98, 0.45, 0.43 and minority 0.30 × 2, 0.15, 0.14 × 2; Mn2, majority 0.99 × 3, 0.43, 0.41 and minority 0.31 × 2, 0.15 × 2, 0.14; Mn3, majority 0.99 × 3, 0.48, 0.46 and minority 0.29 × 2, 0.13, 0.12, 0.11; Mn4, majority 0.99 × 3, 0.45, 0.44 and minority 0.31, 0.30, 0.15, 0.13, 0.12. Other sites are left out.", "The electrons with a U may settle in several states, and this is the lowest that a search found in this cell.", "Its Fermi level lies about 0.7 eV below a gap of about 1.3 eV, with 7 holes between them for every 68 atoms.", "The crystal comes out as a metal with its U, which suits insulators: a U favours moments, and an order of charges or orbitals that would open a gap can be missed."]}, "run_times": {"relaxation_and_ground_state": ["The learned potential PET-OMat, first guess at the structure, which DFT may not use (68 atoms): 29 s on 4 vCPUs (Intel Xeon).", "r²SCAN+U single point, 8 runs (68 atoms, spin-polarised): from 2.7 min (24 k-points, light settings) to 12 min (18 k-points) on 16 vCPUs, summing to 52 min.", "r²SCAN+U single point, 2 runs (68 atoms, 24 k-points, spin-polarised, light settings): 17 to 18 min each on 32 vCPUs (Intel Xeon).", "r²SCAN+U search for the lowest filling of the orbitals, 2 runs (68 atoms, 4 k-points, spin-polarised, light settings): 33 s to 3.6 min each on 16 vCPUs (AMD EPYC).", "r²SCAN+U single point, 71 runs: from 17 s (68 atoms, 8 k-points, spin-polarised, light settings) to 28 min (136 atoms, 60 k-points, spin-polarised) on 16 vCPUs, summing to 4.2 h.", "r²SCAN+U relaxation, 6 runs (spin-polarised): from 4.9 min (68 atoms, 60 k-points, 8 steps) to 41 min (136 atoms, 30 k-points, 10 steps) on 16 vCPUs, summing to 1.8 h.", "r²SCAN+U single point with band energies, 2 runs (68 atoms, 120 k-points, spin-polarised): 3.8 min (bands at 21 k-points) and 15 min (bands at 132 k-points) on 16 vCPUs.", "Together these used 134 vCPU-hours."]}}